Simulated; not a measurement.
{"formula": "GaCrSbO6", "space_group": "P4_2nm", "property": "orbital make-up of the electronic states", "method": {"name": "r²SCAN+U (U = 1 eV on Cr), with Löwdin's projections of the states", "program": "our DFT code", "known_error": "In our tests on eleven compounds of Cr to Ni, VASP's U, which acts on other orbitals than our DFT code's, gave the d states 1 to 9 points more of the valence edge, in one made the lowest empty state another band's, and moved the d states' centre up by up to 0.4 eV and the anion's p down by up to 0.6 in the five where those were compared, while another choice of orbitals often changes a share by 10 to 60% of itself."}, "notes": ["Our DFT code projects the states on free atoms' orbitals, made orthogonal by Löwdin's method, and our own script averages over energy, so counts and shares are approximate.", "A shell's centre is the mean energy of the middle 80% of its filled states, over all its element's atoms, and its marks are the means around their 10% and 90% points. Its count includes its share of the bonds, so a formally empty shell has one too.", "What a shell has below the lowest energy that is counted, as in the 2s bands of N, O and F, is left out, so its count can be short.", "Energies are from the valence-band top, and states are counted down to −12 eV, or −17 for Ga 4s and Sb 5s. A shell may have gaps between its marks, so its centre is a mean and needn't be a level. Weight in a distant band can pull a mark far out, and the centre too.", "The U lowers the filled states of the shell that it acts on and raises the empty ones, so these figures depend on its size.", "The shares of the highest filled and the lowest empty state are means over any states that are degenerate with them. Those within 0.3 eV can differ, since a flatter band nearby can outweigh that state.", "The rest of the states lies in shells that aren't named, such as most elements' outer s, or in no orbital, as between the atoms. Most metals' empty p shells aren't projected on, so their neighbours' counts and shares take in part of that weight.", "These states are calculated without spin–orbit coupling, which would split Sb 5p.", "The remaining notes are on the crystal's structure and ground state.", "r²SCAN+U can choose the wrong magnetic order, or give one to a crystal that really has none."], "caution": "The crystal's structure or ground state is in some doubt; see the notes after the results.", "values": {"filled_shells": {"Ga 4s": {"electrons_per_atom": 0.5, "centre_eV": -6.26, "lower_mark_eV": -8.1, "upper_mark_eV": -3.4}, "Ga 4p": {"electrons_per_atom": 0.7, "centre_eV": -4.24, "lower_mark_eV": -6.2, "upper_mark_eV": -2.0}, "Cr 3d": {"electrons_per_atom": 3.9, "centre_eV": -2.96, "lower_mark_eV": -5.7, "upper_mark_eV": -0.5}, "Sb 5s": {"electrons_per_atom": 0.7, "centre_eV": -8.37, "lower_mark_eV": -8.9, "upper_mark_eV": -5.1}, "Sb 5p": {"electrons_per_atom": 1.0, "centre_eV": -5.01, "lower_mark_eV": -6.5, "upper_mark_eV": -2.5}, "O 2p": {"electrons_per_atom": 5.0, "centre_eV": -2.94, "lower_mark_eV": -6.1, "upper_mark_eV": -0.9}}, "shares_within_0.3_eV_of_the_valence_band_top_percent": {"O 2p": 61, "Cr 3d": 34, "Sb 5p": 1, "Ga 4p": 1, "the rest": 3}, "shares_within_0.3_eV_of_the_conduction_band_bottom_percent": {"Cr 3d": 60, "O 2p": 36, "Ga 4p": 1, "the rest": 3}, "shares_of_the_highest_filled_state_percent": {"O 2p": 99}, "shares_of_the_lowest_empty_state_percent": {"Cr 3d": 63, "O 2p": 30, "Ga 4p": 1, "Sb 5p": 1, "the rest": 4}}, "structure": {"cell": {"a": 4.528, "c": 9.055}, "sites": [["Ga", "2a", 0, 0, 0], ["Cr", "2a", 0, 0, 0.3319], ["Sb", "2a", 0, 0, 0.6651], ["O", "4c", 0.1921, 0.1921, 0.1686], ["O", "4c", 0.1942, 0.1942, 0.4945], ["O", "4c", 0.2029, 0.2029, 0.8325]], "relaxed_in": "r²SCAN+U (U = 1 eV on Cr)", "starting_structure": "a calculated one from the Alexandria database"}, "ground_state": {"method": "r²SCAN+U", "program": "our DFT code", "energy_above_hull_meV_per_atom": 27, "magnetic_order": "antiferromagnetic", "kind_of_order_is_decided_in_this_method": false}, "notes_on_the_results": {"notes": ["The remaining notes are on the crystal's structure and ground state.", "The magnetic order is undecided, since the lowest states are too close to rank with confidence.", "The gap depends on the order: in r²SCAN+U and on the same k-points, another state, with a net moment of 2.0 μB per formula unit, has a gap that is 0.29 eV narrower.", "The electrons with a U may settle in several states, and this is the lowest that a search found in this cell.", "In our tests on oxides of tetravalent or pentavalent Cr, so narrow a gap in r²SCAN with a U was typically a quarter of HSE06's. So it may be several times too narrow, though the only one that we could set against measurement was too wide."]}, "run_times": {"this_property": ["Our DFT code, r²SCAN+U single point with density of states (36 atoms, 5×5×5 k-mesh, 9×9×9 k-mesh for the density of states, spin-polarised): 1.9 min on 16 vCPUs (AMD EPYC)."]}}